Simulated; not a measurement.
{"material": "R32 Ni₃Se₂(10-11) on I4₁md TaP(001)", "family": "joints between two conductors", "design": {"substrate": "TaP", "film": "Ni3Se2", "fit": 1}, "method": "One abrupt interface between two stoichiometric slabs in vacuum, at 0 K, with the film strained to the substrate. Indices are on the axes of each space group's standard setting. Each crystal was relaxed beforehand in r²SCAN+rVV10 in VASP. The learned potential PET-MAD ranked its faces and endings, and with D3 chose the arrangement, and but for magnetic metals and some other magnets set the film's thinning and inner displacements and each slab's far face, which DFT holds as they are. On earlier builds of our DFT code (PAW, 480 eV, dipole correction), r²SCAN+rVV10 first relaxed up to 6 Å on each side of the interface, and the same atoms of each slab alone, for up to three pairs of endings. The reported pair is the one that then had the highest work of separation less the cost of its two cuts, which is the potential's less what the bare slabs gain in DFT. The (001) of TaP is cut with its metal outermost. Wherever its bare slab's outer plane isn't yet wholly of P, the method starts that slab again with its outer bilayer slid and turned over, so that each Ta lies over an atom of P in the next bilayer, and each P over one of Ta. The film is then joined to the substrate again. PET-MAD, with D3, tries 48 placings of the two relaxed slabs as rigid bodies, and r²SCAN+rVV10 relaxes the best. That cell ends 0.35 J/m² above the first, so the first is reported. In the reported joined cell, TaP's outer plane is still wholly of Ta. The other bare slab is the search's own, and may not be its lowest.", "check_against_measurements": {"summary": "The works were compared with published values for 30 pairs. The 6 pairs of solid elements, whose values rest on estimated surface energies, were 0.27 J/m² off (root mean square), but the 24 of a metal on a carbide, nitride or boride, mostly measured as liquid drops and then raised by 28% (the median by which the solid metals' calculated surface energies exceed their liquids' measured surface tensions), were 1.3 J/m² too high on average, and their differences hardly beat predicting none (1.15 against 1.26 J/m²). The work functions of 41 faces, nearly all of elements, were 0.31 eV off, and 0.11 eV too low on average. Works between other compounds, and the distance, are unchecked. About a fifth of the library was added after this comparison: most of its magnets, ordered alloys and semimetals, every crystal of over 24 atoms, and those with Pr, Nd or a noble gas.", "properties": {"work of separation": {"bar": "missed, with an error in a change of 1.18 J/m², against a bar of 0.45 and 1.44 for predicting no change", "least_change_taken_as_resolved": "1.45 J/m²"}, "contact potential": {"bar": "missed, with an error in a change of 0.41 eV, against a bar of 0.30 and 0.82 for predicting no change", "least_change_taken_as_resolved": "0.45 eV"}}}, "warnings": ["Nothing tests how far the two crystals would react in time, or whether this interface could be grown. Other faces, endings or oxygen contents can give very different values."], "caution": "Some of these results are doubtful; see the notes after them.", "substrate": {"formula": "TaP", "space_group": "I4_1md", "lattice_lengths_A": [3.318, 3.318, 11.35], "face": "(001)", "cells_in_the_ending": 1, "outer_planes_before_relaxing": "Ta, P at 0.9 Å, Ta at 2.8 Å", "on_the_relaxed_bare_face": "each element's outermost atom lies at a depth of 0.0 Å for P and 0.9 Å for Ta", "bare_work_function_eV": 4.45}, "film": {"formula": "Ni3Se2", "space_group": "R32", "lattice_lengths_A": [5.96, 5.96, 7.173], "face": "(10-11)", "cells_in_the_ending": 1, "outer_planes_before_relaxing": "NiSe, Ni at 1.1 Å, NiSe at 2.1 Å", "on_the_relaxed_bare_face": "each element's outermost atom lies at a depth of 0.0 Å for Se and 0.3 Å for Ni", "note": "The lattice lengths are the unstrained crystal's, and the bare levels the strained film's.", "bare_work_function_eV": 4.63}, "fit": "5 cells of Ni₃Se₂(10-11) on 8 of TaP(001), with [2-31-1] along [1-10], in 88.1 Å² and 155 atoms; the film is strained by +0.7% and −0.4% in the plane and −0.1% along its normal", "values": {"work_of_separation_J_per_m2": 1.45, "shortest_distance_across_A": 2.44, "contact_potential_eV": 0.18}, "standard_errors": {}, "definitions": {"work_of_separation_J_per_m2": "The energy to part the interface into two relaxed slabs, with the film still strained.", "shortest_distance_across_A": "The shortest distance between an atom of the substrate and one of the film.", "contact_potential_eV": "The film's work function less the substrate's, on the bare faces that join."}, "search": ["the learned potential PET-MAD, with D3's dispersion, relaxed 32 placings, and has a work of separation of 3.31 J/m² for this one, against its own bare slabs", "TaP ends, before relaxing and in one cell of its face, in Ta, P at 0.9 Å, Ta at 2.8 Å", "Ni₃Se₂ ends, before relaxing and in one cell of its face, in NiSe, Ni at 1.1 Å, NiSe at 2.1 Å", "Ni₃Se₂ is chiral, and the search may have laid it in either hand"], "other_endings": [], "bonding": "shortest distance across 2.44 Å (Ni–Ta, the film's atom first); contacts within 1.17 times their covalent radii and 0.7 Å of both atoms' shortest: Ni–Ta 15.9 per nm² at 2.44–3.19 Å, Se–Ta 10.2 per nm² at 2.46–2.97 Å, Ni–P 1.1 per nm² at 2.49 Å", "structure": {"cell_A": [[6.635, 6.635, 0.0], [-6.635, 6.635, 0.0], [0.0, 0.0, 38.4]], "symbols": "P Ta P Ta P Ta P Ta P Ta P Ta P Ta P Ta P Ta P Ta P Ta P Ta P Ta P Ta P Ta P Ta P Ta P Ta P Ta P Ta P Ta P Ta P Ta P Ta P Ta P Ta P Ta P Ta P Ta P Ta P Ta P Ta P Ta P Ta P Ta P Ta P Ta P Ta P Ta P Ta Se Ni Ni Ni Se Se Ni Ni Ni Se Se Ni Ni Ni Se Se Ni Ni Ni Se Se Ni Ni Ni Se Se Ni Ni Ni Se Se Ni Ni Ni Se Se Ni Ni Ni Se Se Ni Ni Ni Se Se Ni Ni Ni Se Se Ni Ni Ni Se Se Ni Ni Ni Se Se Ni Ni Ni Se Se Ni Ni Ni Se Se Ni Ni Ni Se", "substrate_atoms": 80, "positions_from_the_learned_potential_A": [[-1.66, 4.96, 6.74], [3.32, 9.94, 7.66], [-3.32, 4.97, 9.6], [-1.66, 3.31, 10.56], [-3.32, 3.32, 12.44], [-1.66, 4.98, 13.38], [-1.67, 3.31, 15.27], [-3.32, 4.97, 16.2], [-1.68, 4.97, 18.09], [-0.08, 6.69, 18.88], [-1.66, 8.28, 6.74], [-3.31, 6.62, 7.66], [-3.32, 8.28, 9.6], [-1.66, 6.63, 10.56], [-3.32, 6.64, 12.44], [-1.66, 8.29, 13.38], [-1.66, 6.64, 15.27], [-3.32, 8.3, 16.17], [-1.67, 8.35, 18.07], [0.01, 9.98, 18.98], [-4.97, 8.28, 6.74], [0.01, 13.26, 7.66], [0.0, 1.65, 9.6], [-4.98, 6.63, 10.56], [0.0, 0.0, 12.44], [-4.98, 8.29, 13.38], [-4.98, 6.63, 15.26], [-0.01, 1.65, 16.18], [-4.99, 8.28, 18.05], [3.31, 3.34, 18.94], [1.66, 4.96, 6.74], [0.01, 3.3, 7.66], [0.0, 4.97, 9.6], [1.66, 3.31, 10.56], [0.0, 3.32, 12.44], [1.66, 4.98, 13.38], [1.65, 3.32, 15.27], [-0.01, 4.98, 16.2], [1.63, 5.0, 18.13], [3.32, 6.61, 19.02], [1.66, 8.28, 6.74], [0.01, 6.62, 7.66], [0.0, 8.28, 9.6], [1.66, 6.63, 10.56], [0.0, 6.64, 12.44], [1.66, 8.29, 13.38], [1.65, 6.64, 15.28], [0.01, 8.32, 16.21], [1.68, 8.31, 18.17], [-3.27, 3.29, 19.08], [1.66, 11.6, 6.74], [0.01, 9.94, 7.66], [0.0, 11.6, 9.6], [1.66, 9.94, 10.56], [0.0, 9.95, 12.44], [-4.98, 4.98, 13.38], [1.66, 9.95, 15.27], [0.0, 11.61, 16.2], [1.66, 11.58, 18.08], [-3.32, 6.66, 18.89], [-1.66, 11.6, 6.74], [-3.31, 9.94, 7.66], [3.32, 4.97, 9.6], [-1.66, 9.94, 10.56], [-3.32, 9.95, 12.44], [4.98, 4.98, 13.38], [-1.66, 9.96, 15.27], [3.3, 4.98, 16.22], [4.98, 4.99, 18.07], [0.01, 13.25, 18.97], [4.98, 8.28, 6.74], [3.32, 6.62, 7.66], [3.32, 8.28, 9.6], [4.98, 6.63, 10.56], [3.32, 6.64, 12.44], [-1.66, 1.66, 13.38], [4.96, 6.63, 15.27], [3.3, 8.29, 16.21], [4.96, 8.26, 18.07], [-0.02, 3.28, 18.87], [1.52, 9.18, 31.66], [-2.25, 10.12, 31.34], [-0.49, 8.56, 30.51], [0.46, 12.32, 29.42], [-1.12, 10.57, 29.39], [1.39, 9.33, 27.37], [-2.22, 10.32, 27.35], [-0.57, 8.64, 26.3], [0.42, 12.32, 25.25], [-1.19, 10.63, 25.23], [1.33, 9.38, 23.2], [-2.26, 10.29, 23.21], [-0.56, 8.65, 22.07], [1.62, 8.35, 20.62], [-1.4, 10.51, 21.03], [-6.44, 6.53, 31.66], [3.06, 7.47, 31.34], [4.82, 5.9, 30.51], [-0.87, 3.03, 29.42], [4.19, 7.92, 29.39], [-6.57, 6.68, 27.37], [3.09, 7.67, 27.35], [4.74, 5.99, 26.3], [-0.89, 2.99, 25.28], [4.1, 7.96, 25.22], [-6.57, 6.65, 23.08], [3.02, 7.69, 23.12], [4.79, 6.01, 21.86], [0.44, 12.01, 21.02], [4.01, 7.99, 21.05], [-2.46, 7.85, 31.66], [0.4, 2.16, 31.34], [-4.47, 7.23, 30.51], [3.11, 4.36, 29.42], [1.53, 2.61, 29.39], [-2.59, 8.01, 27.37], [0.44, 2.36, 27.35], [-4.55, 7.31, 26.3], [3.09, 4.33, 25.29], [1.46, 2.65, 25.21], [-2.67, 7.97, 23.14], [0.39, 2.31, 23.16], [-4.62, 7.31, 21.69], [-2.12, 6.96, 21.07], [1.43, 2.79, 20.98], [2.85, 5.2, 31.66], [-0.92, 6.14, 31.34], [0.84, 4.58, 30.51], [1.79, 8.34, 29.42], [0.2, 6.59, 29.39], [2.72, 5.35, 27.37], [-0.89, 6.34, 27.35], [0.76, 4.66, 26.3], [1.76, 8.33, 25.27], [0.13, 6.65, 25.25], [2.72, 5.39, 23.26], [-0.97, 6.31, 23.27], [0.69, 4.59, 22.24], [3.02, 4.51, 21.14], [0.22, 6.6, 21.32], [-1.14, 3.87, 31.66], [1.73, 11.45, 31.34], [-3.14, 3.25, 30.51], [-2.2, 7.01, 29.42], [-3.78, 5.26, 29.39], [-1.26, 4.03, 27.37], [-4.87, 5.01, 27.35], [-3.23, 3.33, 26.3], [-2.25, 7.02, 25.27], [-3.85, 5.33, 25.24], [-1.36, 3.99, 23.25], [-4.9, 5.02, 23.18], [3.27, 9.94, 22.03], [-1.06, 2.99, 21.13], [-3.78, 5.26, 21.01]], "relaxed_positions_A": [[-1.66, 4.96, 6.74], [3.32, 9.94, 7.66], [-3.32, 4.97, 9.6], [-1.66, 3.31, 10.56], [-3.32, 3.32, 12.44], [-1.66, 4.98, 13.38], [-1.67, 3.31, 15.27], [-3.32, 4.98, 16.21], [-1.66, 4.96, 18.12], [-0.08, 6.7, 18.94], [-1.66, 8.28, 6.74], [-3.31, 6.62, 7.66], [-3.32, 8.28, 9.6], [-1.66, 6.63, 10.56], [-3.32, 6.64, 12.44], [-1.66, 8.29, 13.38], [-1.65, 6.65, 15.27], [-3.32, 8.31, 16.18], [-1.68, 8.36, 18.1], [0.04, 9.98, 19.06], [-4.97, 8.28, 6.74], [0.01, 13.26, 7.66], [0.0, 1.65, 9.6], [-4.98, 6.63, 10.56], [0.0, 0.0, 12.44], [-4.98, 8.29, 13.38], [-4.97, 6.63, 15.26], [-0.01, 1.65, 16.19], [-4.98, 8.27, 18.06], [3.27, 3.32, 19.01], [1.66, 4.96, 6.74], [0.01, 3.3, 7.66], [0.0, 4.97, 9.6], [1.66, 3.31, 10.56], [0.0, 3.32, 12.44], [1.66, 4.98, 13.38], [1.65, 3.32, 15.27], [-0.01, 4.98, 16.21], [1.61, 5.01, 18.14], [3.3, 6.62, 19.06], [1.66, 8.28, 6.74], [0.01, 6.62, 7.66], [0.0, 8.28, 9.6], [1.66, 6.63, 10.56], [0.0, 6.64, 12.44], [1.66, 8.29, 13.38], [1.65, 6.64, 15.28], [0.01, 8.32, 16.22], [1.68, 8.31, 18.17], [-3.27, 3.29, 19.1], [1.66, 11.6, 6.74], [0.01, 9.94, 7.66], [0.0, 11.6, 9.6], [1.66, 9.94, 10.56], [0.0, 9.95, 12.44], [-4.98, 4.98, 13.38], [1.67, 9.95, 15.27], [-0.0, 11.61, 16.22], [1.66, 11.59, 18.1], [-3.3, 6.67, 18.95], [-1.66, 11.6, 6.74], [-3.31, 9.94, 7.66], [3.32, 4.97, 9.6], [-1.66, 9.94, 10.56], [-3.32, 9.95, 12.44], [4.98, 4.98, 13.38], [-1.66, 9.96, 15.27], [3.31, 4.97, 16.23], [4.97, 4.99, 18.12], [0.02, 13.26, 19.03], [4.98, 8.28, 6.74], [3.32, 6.62, 7.66], [3.32, 8.28, 9.6], [4.98, 6.63, 10.56], [3.32, 6.64, 12.44], [-1.66, 1.66, 13.38], [4.96, 6.63, 15.27], [3.31, 8.29, 16.23], [4.98, 8.27, 18.09], [-0.01, 3.28, 18.92], [1.55, 9.13, 31.74], [-2.22, 10.07, 31.43], [-0.46, 8.51, 30.6], [0.49, 12.27, 29.51], [-1.09, 10.52, 29.48], [1.42, 9.28, 27.46], [-2.19, 10.27, 27.43], [-0.54, 8.59, 26.39], [0.46, 12.28, 25.33], [-1.16, 10.59, 25.32], [1.37, 9.34, 23.29], [-2.27, 10.27, 23.29], [-0.55, 8.63, 22.18], [1.57, 8.32, 20.65], [-1.39, 10.52, 21.15], [-6.41, 6.48, 31.74], [3.09, 7.42, 31.43], [4.85, 5.85, 30.6], [-0.84, 2.98, 29.51], [4.21, 7.87, 29.48], [-6.54, 6.63, 27.46], [3.12, 7.62, 27.43], [4.77, 5.94, 26.39], [-0.87, 2.95, 25.37], [4.13, 7.92, 25.31], [-6.54, 6.62, 23.2], [3.03, 7.65, 23.21], [4.79, 6.0, 22.04], [0.45, 12.02, 21.08], [4.04, 7.96, 21.12], [-2.43, 7.8, 31.74], [0.43, 2.11, 31.43], [-4.44, 7.18, 30.6], [3.14, 4.31, 29.51], [1.56, 2.56, 29.48], [-2.56, 7.96, 27.46], [0.47, 2.31, 27.43], [-4.52, 7.26, 26.39], [3.12, 4.29, 25.37], [1.48, 2.61, 25.3], [-2.65, 7.95, 23.24], [0.39, 2.29, 23.23], [-4.62, 7.29, 21.79], [-2.09, 7.0, 21.14], [1.43, 2.77, 21.07], [2.88, 5.15, 31.74], [-0.89, 6.09, 31.43], [0.87, 4.53, 30.6], [1.81, 8.29, 29.51], [0.23, 6.54, 29.48], [2.75, 5.3, 27.46], [-0.86, 6.29, 27.43], [0.78, 4.61, 26.39], [1.79, 8.3, 25.35], [0.15, 6.61, 25.34], [2.72, 5.36, 23.36], [-0.95, 6.28, 23.33], [0.71, 4.58, 22.32], [3.04, 4.51, 21.21], [0.23, 6.57, 21.38], [-1.11, 3.82, 31.74], [1.76, 11.4, 31.43], [-3.11, 3.2, 30.6], [-2.17, 6.96, 29.51], [-3.75, 5.21, 29.48], [-1.23, 3.98, 27.46], [-4.84, 4.96, 27.43], [-3.2, 3.28, 26.39], [-2.21, 6.97, 25.36], [-3.83, 5.28, 25.33], [-1.34, 3.95, 23.33], [-4.87, 5.0, 23.23], [3.29, 9.91, 22.07], [-1.03, 3.0, 21.19], [-3.77, 5.26, 21.09]], "largest_force_eV_per_A": 0.033}, "notes_on_the_results": {"warnings": ["TaP has few states at its Fermi level, which its faces, strain or doping can therefore move, and it's calculated without spin–orbit coupling.", "Alone, the slab of TaP has rearranged, moving an atom of Ta by 2.0 Å. Its bare levels are that slab's, and the work is measured against it.", "The new slab is one more start, and not a search of the face's reconstructions, and the second joined cell is one more placing. A lower joined cell would have a higher work, and could have another line-up and dipole. The comparison with measurements had each search's own bare slabs and joined cell, so it doesn't test a work that is found this way."]}, "run_times": ["structure search with the learned potential PET-MAD and D3 (155 atoms): 158 s on 16 vCPUs (AMD EPYC).", "r²SCAN+rVV10 relaxation of a slab in our DFT code, 3 runs (75 to 155 atoms): 75 to 374 s each on 16 vCPUs (AMD EPYC).", "r²SCAN+rVV10 single point of a slab in our DFT code (155 atoms): 1,318 s on 60 vCPUs (Intel Xeon).", "r²SCAN+rVV10 single point of a slab in our DFT code, 2 runs (75 to 80 atoms): 126 to 287 s each on 16 vCPUs (AMD EPYC, Intel Xeon).", "r²SCAN+rVV10 single point of a slab in our DFT code, 2 runs (155 atoms): 434 to 508 s each on 32 vCPUs (AMD EPYC).", "r²SCAN+rVV10 single point of a slab in our DFT code, 3 runs (75 to 80 atoms): 85 to 151 s each on 16 vCPUs (AMD EPYC).", "r²SCAN+rVV10 relaxation of a slab in our DFT code (80 atoms): 209 s on 8 vCPUs (AMD EPYC).", "search of a film's placings with the learned potential PET-MAD and D3 (155 atoms): 61 s on 16 vCPUs (Intel Xeon).", "r²SCAN+rVV10 relaxation of a slab in our DFT code (155 atoms): 418 s on 16 vCPUs (AMD EPYC)."]}